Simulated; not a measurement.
{"material": "amorphous Zr₀.₆Al₀.₄O₁.₈ on 4H-SiC", "family": "amorphous insulators on GaN and silicon carbide", "design": {"channel": "4H-SiC", "host": "Zr", "guest": "Al", "share": 0.4, "nitrogen": 0}, "what": "one periodic stack of amorphous Zr₀.₆Al₀.₄O₁.₈ and 4H-SiC(0001), with two interfaces", "formula": "Al14Zr21C120H24O75Si120", "method": "Quenched from the melt with the learned potential PET-MAD, and partly relaxed in r²SCAN with the channel's inner planes held. The barriers use this stack's line-up, HSE06 edges for the channel, and dielectric-dependent PBE0 edges for the vibrating glass. The channel is two mirrored halves, whose backs are capped with hydrogen and face each other across a gap.", "check_against_measurements": {"summary": "Barriers for holes were compared with 18 photoemission values from three groups, mostly of simple oxides on GaN. A change of insulator within one group's values was 0.63 eV off, against 1.03 eV for predicting no change, but among the metal oxides alone it was hardly better than predicting no change. Barriers for electrons failed the same check (1.6 eV off, no better than no change), and oxynitrides, the interface's own dipole and the other properties are unchecked.", "properties": {"barrier for holes": {"bar": "missed, with an error in a change of 0.63 eV, where 0.5 was allowed and predicting no change gives 1.03", "least_change_taken_as_resolved": "0.65 eV"}}, "failed": {"barrier for electrons": "an error in a change of 1.63 eV, against a bar of 0.50 and 1.60 for predicting no change"}}, "known_limit": "Against 12 measured cases on GaN and SiC, ten of this method's conduction edges were within about 0.8 eV, as often high as low. MgO's was about 3 eV too low, and that of an oxide of Al and Ti 1.5 eV too high. So a change in the barrier for electrons between insulators was no better than predicting none.", "caveats": ["By our own rule, a cell is partly crystallised if its cations' strongest Bragg peak is over half a perfect crystal's. Glassy ones have 0.15 to 0.4 of it, and some lie between.", "The hybrid's gaps of these glasses can miss those of real films by about 2 eV either way. Silica's is 9.9 eV against a measured 8.9 (Afanas'ev and Stesmans, 2000), and MgO's barriers on GaN are 2.3 eV for holes and 0.1 for electrons, against a measured 1.2 and 2.8 (Supardan and colleagues, 2019)."], "quench_ps": 13.8, "partly_crystallised": false, "strongest_bragg_peak_of_the_cations": 0.328, "barriers_ev": {"electrons": 0.493, "holes": 2.448}, "r2scan_gap_at_one_k_point_ev": 2.765, "largest_force_left_ev_angstrom": 0.078, "structure_from_learned_potential": {"lattice_angstrom": [[9.228, 5.328, 0.0], [-9.228, 5.328, 0.0], [0.0, 0.0, 43.51]], "sites_fractional": [["Si", 1.0, 0.501, 0.6298], ["Si", 0.1652, 0.8328, 0.6303], ["Si", 0.9952, 0.9972, 0.6306], ["Si", 0.1603, 0.333, 0.6286], ["Si", 0.3271, 0.6652, 0.633], ["Si", 0.3308, 0.1659, 0.6296], ["Si", 0.4935, 0.496, 0.6296], ["Si", 0.6678, 0.8331, 0.6295], ["Si", 0.4967, 0.9966, 0.6316], ["Si", 0.6612, 0.3344, 0.6314], ["Si", 0.8309, 0.6647, 0.6295], ["Si", 0.8318, 0.168, 0.6282], ["C", 0.1657, 0.667, 0.6156], ["C", 0.3323, 0.9986, 0.6162], ["C", 0.1625, 0.1656, 0.6159], ["C", 0.329, 0.5011, 0.6162], ["C", 0.4968, 0.83, 0.6173], ["C", 0.4965, 0.3322, 0.6149], ["C", 0.6638, 0.6642, 0.6158], ["C", 0.8314, 0.0, 0.6145], ["C", 0.6612, 0.1657, 0.6166], ["C", 0.8317, 0.4986, 0.6162], ["C", 0.9983, 0.8317, 0.6157], ["C", 0.9971, 0.3349, 0.6145], ["Si", 0.1668, 0.6668, 0.5723], ["Si", 0.3335, 0.9997, 0.5724], ["Si", 0.1657, 0.1664, 0.5722], ["Si", 0.3327, 0.5008, 0.5723], ["Si", 0.4989, 0.8324, 0.5728], ["Si", 0.4995, 0.333, 0.572], ["Si", 0.6663, 0.6663, 0.5721], ["Si", 0.8332, 0.9999, 0.5717], ["Si", 0.6648, 0.1662, 0.5726], ["Si", 0.8331, 0.4997, 0.5723], ["Si", 0.9998, 0.833, 0.5722], ["Si", 0.9996, 0.3339, 0.5715], ["C", 0.1667, 0.5, 0.5576], ["C", 0.3333, 0.8333, 0.5576], ["C", 0.1667, 1.0, 0.5576], ["C", 0.3333, 0.3333, 0.5576], ["C", 0.5, 0.6667, 0.5576], ["C", 0.5, 0.1667, 0.5576], ["C", 0.6667, 0.5, 0.5576], ["C", 0.8333, 0.8333, 0.5576], ["C", 0.6667, 1.0, 0.5576], ["C", 0.8333, 0.3333, 0.5576], ["C", 0.0, 0.6667, 0.5576], ["C", 0.0, 0.1667, 0.5576], ["Si", 0.1667, 0.5, 0.5141], ["Si", 0.3333, 0.8333, 0.5141], ["Si", 0.1667, 1.0, 0.5141], ["Si", 0.3333, 0.3333, 0.5141], ["Si", 0.5, 0.6667, 0.5141], ["Si", 0.5, 0.1667, 0.5141], ["Si", 0.6667, 0.5, 0.5141], ["Si", 0.8333, 0.8333, 0.5141], ["Si", 0.6667, 1.0, 0.5141], ["Si", 0.8333, 0.3333, 0.5141], ["Si", 0.0, 0.6667, 0.5141], ["Si", 0.0, 0.1667, 0.5141], ["C", 0.1667, 0.6667, 0.4996], ["C", 0.3333, 0.0, 0.4996], ["C", 0.1667, 0.1667, 0.4996], ["C", 0.3333, 0.5, 0.4996], ["C", 0.5, 0.8333, 0.4996], ["C", 0.5, 0.3333, 0.4996], ["C", 0.6667, 0.6667, 0.4996], ["C", 0.8333, 0.0, 0.4996], ["C", 0.6667, 0.1667, 0.4996], ["C", 0.8333, 0.5, 0.4996], ["C", 0.0, 0.8333, 0.4996], ["C", 0.0, 0.3333, 0.4996], ["Si", 0.1667, 0.6667, 0.4562], ["Si", 0.3333, 0.0, 0.4562], ["Si", 0.1667, 0.1667, 0.4562], ["Si", 0.3333, 0.5, 0.4562], ["Si", 0.5, 0.8333, 0.4562], ["Si", 0.5, 0.3333, 0.4562], ["Si", 0.6667, 0.6667, 0.4562], ["Si", 0.8333, 0.0, 0.4562], ["Si", 0.6667, 0.1667, 0.4562], ["Si", 0.8333, 0.5, 0.4562], ["Si", 0.0, 0.8333, 0.4562], ["Si", 0.0, 0.3333, 0.4562], ["C", 1.0, 0.5, 0.4419], ["C", 0.1667, 0.8333, 0.4419], ["C", 0.0, 0.0, 0.4419], ["C", 0.1667, 0.3333, 0.4419], ["C", 0.3333, 0.6667, 0.4419], ["C", 0.3333, 0.1667, 0.4419], ["C", 0.5, 0.5, 0.4419], ["C", 0.6667, 0.8333, 0.4419], ["C", 0.5, 1.0, 0.4419], ["C", 0.6667, 0.3333, 0.4419], ["C", 0.8333, 0.6667, 0.4419], ["C", 0.8333, 0.1667, 0.4419], ["Si", 1.0, 0.5, 0.3984], ["Si", 0.1667, 0.8333, 0.3984], ["Si", 0.0, 0.0, 0.3984], ["Si", 0.1667, 0.3333, 0.3984], ["Si", 0.3333, 0.6667, 0.3984], ["Si", 0.3333, 0.1667, 0.3984], ["Si", 0.5, 0.5, 0.3984], ["Si", 0.6667, 0.8333, 0.3984], ["Si", 0.5, 1.0, 0.3984], ["Si", 0.6667, 0.3333, 0.3984], ["Si", 0.8333, 0.6667, 0.3984], ["Si", 0.8333, 0.1667, 0.3984], ["C", 0.1667, 0.6667, 0.3839], ["C", 0.3333, 0.0, 0.3839], ["C", 0.1667, 0.1667, 0.3839], ["C", 0.3333, 0.5, 0.3839], ["C", 0.5, 0.8333, 0.3839], ["C", 0.5, 0.3333, 0.3839], ["C", 0.6667, 0.6667, 0.3839], ["C", 0.8333, 0.0, 0.3839], ["C", 0.6667, 0.1667, 0.3839], ["C", 0.8333, 0.5, 0.3839], ["C", 0.0, 0.8333, 0.3839], ["C", 0.0, 0.3333, 0.3839], ["H", 0.1667, 0.6667, 0.3593], ["H", 0.3333, 0.0, 0.3593], ["H", 0.1667, 0.1667, 0.3593], ["H", 0.3333, 0.5, 0.3593], ["H", 0.5, 0.8333, 0.3593], ["H", 0.5, 0.3333, 0.3593], ["H", 0.6667, 0.6667, 0.3593], ["H", 0.8333, 0.0, 0.3593], ["H", 0.6667, 0.1667, 0.3593], ["H", 0.8333, 0.5, 0.3593], ["H", 0.0, 0.8333, 0.3593], ["H", 0.0, 0.3333, 0.3593], ["Si", 0.0053, 0.5056, 0.0002], ["Si", 0.168, 0.8393, 0.0015], ["Si", 0.0005, 0.0021, 0.9993], ["Si", 0.17, 0.3356, 0.9995], ["Si", 0.3391, 0.6726, 0.9987], ["Si", 0.3365, 0.1732, 0.9987], ["Si", 0.5028, 0.503, 0.0006], ["Si", 0.6693, 0.8415, 0.9982], ["Si", 0.5028, 0.0037, 0.9993], ["Si", 0.6683, 0.3379, 0.0018], ["Si", 0.8372, 0.6733, 0.0007], ["Si", 0.8357, 0.1745, 0.9987], ["C", 0.1707, 0.6709, 0.0142], ["C", 0.3371, 0.0062, 0.0136], ["C", 0.1679, 0.1689, 0.0137], ["C", 0.3349, 0.5029, 0.0137], ["C", 0.5028, 0.838, 0.0142], ["C", 0.5018, 0.3367, 0.0152], ["C", 0.6689, 0.6727, 0.0137], ["C", 0.8355, 0.0069, 0.0132], ["C", 0.669, 0.1705, 0.0143], ["C", 0.8375, 0.5047, 0.0144], ["C", 0.0009, 0.8379, 0.0154], ["C", 0.0035, 0.3376, 0.0135], ["Si", 0.1675, 0.6671, 0.0577], ["Si", 0.3343, 0.0015, 0.0575], ["Si", 0.1669, 0.1669, 0.0574], ["Si", 0.3335, 0.5005, 0.0575], ["Si", 0.5005, 0.834, 0.0575], ["Si", 0.4999, 0.3335, 0.0581], ["Si", 0.667, 0.6681, 0.0575], ["Si", 0.8334, 0.0012, 0.0572], ["Si", 0.667, 0.1667, 0.0578], ["Si", 0.8343, 0.501, 0.058], ["Si", 0.9998, 0.8343, 0.0582], ["Si", 0.0006, 0.3337, 0.0576], ["C", 0.1667, 0.5, 0.0722], ["C", 0.3333, 0.8333, 0.0722], ["C", 0.1667, 1.0, 0.0722], ["C", 0.3333, 0.3333, 0.0722], ["C", 0.5, 0.6667, 0.0722], ["C", 0.5, 0.1667, 0.0722], ["C", 0.6667, 0.5, 0.0722], ["C", 0.8333, 0.8333, 0.0722], ["C", 0.6667, 1.0, 0.0722], ["C", 0.8333, 0.3333, 0.0722], ["C", 0.0, 0.6667, 0.0722], ["C", 0.0, 0.1667, 0.0722], ["Si", 0.1667, 0.5, 0.1157], ["Si", 0.3333, 0.8333, 0.1157], ["Si", 0.1667, 1.0, 0.1157], ["Si", 0.3333, 0.3333, 0.1157], ["Si", 0.5, 0.6667, 0.1157], ["Si", 0.5, 0.1667, 0.1157], ["Si", 0.6667, 0.5, 0.1157], ["Si", 0.8333, 0.8333, 0.1157], ["Si", 0.6667, 1.0, 0.1157], ["Si", 0.8333, 0.3333, 0.1157], ["Si", 0.0, 0.6667, 0.1157], ["Si", 0.0, 0.1667, 0.1157], ["C", 0.1667, 0.6667, 0.1302], ["C", 0.3333, 0.0, 0.1302], ["C", 0.1667, 0.1667, 0.1302], ["C", 0.3333, 0.5, 0.1302], ["C", 0.5, 0.8333, 0.1302], ["C", 0.5, 0.3333, 0.1302], ["C", 0.6667, 0.6667, 0.1302], ["C", 0.8333, 0.0, 0.1302], ["C", 0.6667, 0.1667, 0.1302], ["C", 0.8333, 0.5, 0.1302], ["C", 0.0, 0.8333, 0.1302], ["C", 0.0, 0.3333, 0.1302], ["Si", 0.1667, 0.6667, 0.1736], ["Si", 0.3333, 0.0, 0.1736], ["Si", 0.1667, 0.1667, 0.1736], ["Si", 0.3333, 0.5, 0.1736], ["Si", 0.5, 0.8333, 0.1736], ["Si", 0.5, 0.3333, 0.1736], ["Si", 0.6667, 0.6667, 0.1736], ["Si", 0.8333, 0.0, 0.1736], ["Si", 0.6667, 0.1667, 0.1736], ["Si", 0.8333, 0.5, 0.1736], ["Si", 0.0, 0.8333, 0.1736], ["Si", 0.0, 0.3333, 0.1736], ["C", 1.0, 0.5, 0.188], ["C", 0.1667, 0.8333, 0.188], ["C", 0.0, 0.0, 0.188], ["C", 0.1667, 0.3333, 0.188], ["C", 0.3333, 0.6667, 0.188], ["C", 0.3333, 0.1667, 0.188], ["C", 0.5, 0.5, 0.188], ["C", 0.6667, 0.8333, 0.188], ["C", 0.5, 1.0, 0.188], ["C", 0.6667, 0.3333, 0.188], ["C", 0.8333, 0.6667, 0.188], ["C", 0.8333, 0.1667, 0.188], ["Si", 1.0, 0.5, 0.2315], ["Si", 0.1667, 0.8333, 0.2315], ["Si", 0.0, 0.0, 0.2315], ["Si", 0.1667, 0.3333, 0.2315], ["Si", 0.3333, 0.6667, 0.2315], ["Si", 0.3333, 0.1667, 0.2315], ["Si", 0.5, 0.5, 0.2315], ["Si", 0.6667, 0.8333, 0.2315], ["Si", 0.5, 1.0, 0.2315], ["Si", 0.6667, 0.3333, 0.2315], ["Si", 0.8333, 0.6667, 0.2315], ["Si", 0.8333, 0.1667, 0.2315], ["C", 0.1667, 0.6667, 0.246], ["C", 0.3333, 0.0, 0.246], ["C", 0.1667, 0.1667, 0.246], ["C", 0.3333, 0.5, 0.246], ["C", 0.5, 0.8333, 0.246], ["C", 0.5, 0.3333, 0.246], ["C", 0.6667, 0.6667, 0.246], ["C", 0.8333, 0.0, 0.246], ["C", 0.6667, 0.1667, 0.246], ["C", 0.8333, 0.5, 0.246], ["C", 0.0, 0.8333, 0.246], ["C", 0.0, 0.3333, 0.246], ["H", 0.1667, 0.6667, 0.2706], ["H", 0.3333, 0.0, 0.2706], ["H", 0.1667, 0.1667, 0.2706], ["H", 0.3333, 0.5, 0.2706], ["H", 0.5, 0.8333, 0.2706], ["H", 0.5, 0.3333, 0.2706], ["H", 0.6667, 0.6667, 0.2706], ["H", 0.8333, 0.0, 0.2706], ["H", 0.6667, 0.1667, 0.2706], ["H", 0.8333, 0.5, 0.2706], ["H", 0.0, 0.8333, 0.2706], ["H", 0.0, 0.3333, 0.2706], ["O", 0.0242, 0.4666, 0.7252], ["Zr", 0.838, 0.4534, 0.8764], ["O", 0.832, 0.1714, 0.6653], ["Zr", 0.3205, 0.3732, 0.7626], ["O", 0.6433, 0.2558, 0.7695], ["Al", 0.3231, 0.8553, 0.6931], ["O", 0.33, 0.142, 0.8338], ["O", 0.1511, 0.3408, 0.6667], ["O", 0.668, 0.3415, 0.9637], ["O", 0.3877, 0.828, 0.8332], ["O", 0.4913, 0.9754, 0.6704], ["O", 0.3442, 0.9901, 0.7898], ["Zr", 0.9597, 0.0821, 0.8111], ["O", 0.5873, 0.0064, 0.9047], ["O", 0.3234, 0.1648, 0.6668], ["O", 0.5543, 0.7251, 0.8296], ["Zr", 0.3255, 0.319, 0.9278], ["Zr", 0.2428, 0.249, 0.6967], ["O", 0.814, 0.0141, 0.8516], ["O", 0.105, 0.9117, 0.7679], ["O", 0.3541, 0.6818, 0.9615], ["O", 0.2561, 0.9181, 0.8621], ["O", 0.9906, 0.9921, 0.9618], ["O", 0.2311, 0.5466, 0.8421], ["O", 0.0174, 0.9018, 0.8904], ["O", 0.1253, 0.1273, 0.7298], ["O", 0.6601, 0.3833, 0.8385], ["O", 0.2717, 0.1749, 0.8962], ["Al", 0.2283, 0.3951, 0.8599], ["O", 0.8458, 0.2752, 0.9015], ["O", 0.4832, 0.4856, 0.6669], ["O", 0.3721, 0.9784, 0.7293], ["O", 0.213, 0.6964, 0.7772], ["O", 0.7945, 0.121, 0.7999], ["Al", 0.8354, 0.8277, 0.6898], ["O", 0.8302, 0.6677, 0.6681], ["O", 0.6533, 0.3387, 0.906], ["O", 0.5064, 0.4933, 0.9631], ["Zr", 0.608, 0.468, 0.6998], ["O", 0.7655, 0.6818, 0.8564], ["Al", 0.2271, 0.8528, 0.7567], ["Zr", 0.6614, 0.1767, 0.931], ["O", 0.6893, 0.8434, 0.6672], ["O", 0.1972, 0.4496, 0.7828], ["O", 0.4191, 0.6987, 0.8883], ["O", 0.0157, 0.5098, 0.668], ["Zr", 0.3585, 0.6535, 0.803], ["O", 0.548, 0.8834, 0.7835], ["Zr", 0.2318, 0.7102, 0.8704], ["Zr", 0.6482, 0.7901, 0.7508], ["Zr", 0.5728, 0.6396, 0.8714], ["O", 0.5165, 0.0093, 0.9614], ["O", 0.5745, 0.1019, 0.8311], ["Zr", 0.5449, 0.0451, 0.7562], ["O", 0.251, 0.4307, 0.7191], ["O", 0.862, 0.6083, 0.9095], ["O", 0.2031, 0.3901, 0.9013], ["Al", 0.3836, 0.9969, 0.8314], ["O", 0.7299, 0.1725, 0.7269], ["O", 0.8389, 0.1993, 0.9603], ["O", 0.055, 0.9529, 0.8317], ["O", 0.0148, 0.5085, 0.9612], ["Al", 0.952, 0.7852, 0.8562], ["O", 0.0724, 0.2312, 0.8487], ["O", 0.8827, 0.3227, 0.8475], ["O", 0.2555, 0.7869, 0.9136], ["O", 0.5134, 0.4827, 0.9066], ["Zr", 0.6252, 0.9421, 0.8281], ["O", 0.9821, 0.9823, 0.6676], ["Al", 0.1574, 0.485, 0.6925], ["O", 0.3054, 0.6624, 0.6719], ["O", 0.6695, 0.6724, 0.7169], ["Al", 0.9902, 0.9529, 0.7437], ["Al", 0.4718, 0.3332, 0.8297], ["O", 0.4492, 0.3568, 0.7912], ["Zr", 0.6747, 0.5046, 0.9353], ["O", 0.8399, 0.6695, 0.9628], ["Al", 0.8108, 0.3539, 0.7424], ["Zr", 0.06, 0.6894, 0.9326], ["Zr", 0.0314, 0.355, 0.9291], ["Al", 0.19, 0.0392, 0.8689], ["O", 0.9128, 0.4245, 0.7782], ["O", 0.0537, 0.5264, 0.9008], ["O", 0.6551, 0.3517, 0.6683], ["Zr", 0.885, 0.9325, 0.9223], ["O", 0.682, 0.7907, 0.9066], ["O", 0.1797, 0.7403, 0.721], ["O", 0.009, 0.6545, 0.8554], ["O", 0.1701, 0.3339, 0.9609], ["O", 0.406, 0.4321, 0.8502], ["O", 0.8277, 0.9526, 0.7191], ["Al", 0.0932, 0.5136, 0.7641], ["Zr", 0.4973, 0.8159, 0.928], ["O", 0.4703, 0.6079, 0.7687], ["O", 0.3399, 0.1934, 0.9616], ["Zr", 0.9837, 0.6441, 0.701], ["O", 0.1517, 0.1712, 0.7896], ["O", 0.1718, 0.8271, 0.6681], ["Zr", 0.7528, 0.2937, 0.8108], ["O", 0.5519, 0.8819, 0.7263], ["O", 0.9543, 0.1297, 0.9076], ["O", 0.7935, 0.4895, 0.7225], ["O", 0.4316, 0.3359, 0.7245], ["Al", 0.9085, 0.1873, 0.8712], ["O", 0.1525, 0.8351, 0.9648], ["Zr", 0.7083, 0.0223, 0.6952], ["O", 0.8543, 0.9167, 0.776], ["O", 0.9587, 0.8099, 0.7169], ["O", 0.672, 0.8552, 0.9606], ["Al", 0.2022, 0.0387, 0.7988]]}, "structure_after_r2scan": {"lattice_angstrom": [[9.228, 5.328, 0.0], [-9.228, 5.328, 0.0], [0.0, 0.0, 43.51]], "sites_fractional": [["Si", 0.0002, 0.4998, 0.6294], ["Si", 0.1655, 0.832, 0.6303], ["Si", 0.9966, 0.9969, 0.6307], ["Si", 0.161, 0.3318, 0.6283], ["Si", 0.3275, 0.6637, 0.6326], ["Si", 0.3316, 0.1657, 0.6296], ["Si", 0.4951, 0.4963, 0.6294], ["Si", 0.6689, 0.8317, 0.6293], ["Si", 0.497, 0.9951, 0.6316], ["Si", 0.6616, 0.3332, 0.6311], ["Si", 0.8318, 0.6638, 0.6292], ["Si", 0.8318, 0.1665, 0.6285], ["C", 0.166, 0.6662, 0.6155], ["C", 0.3329, 0.9984, 0.6163], ["C", 0.1632, 0.1648, 0.6158], ["C", 0.3296, 0.5, 0.6161], ["C", 0.4978, 0.8289, 0.6173], ["C", 0.4971, 0.3316, 0.6148], ["C", 0.6649, 0.6637, 0.6155], ["C", 0.8324, 0.9994, 0.6147], ["C", 0.6618, 0.1647, 0.6167], ["C", 0.8321, 0.4976, 0.6161], ["C", 0.9988, 0.8314, 0.6158], ["C", 0.997, 0.3333, 0.6145], ["Si", 0.1669, 0.6666, 0.5722], ["Si", 0.3337, 0.9997, 0.5725], ["Si", 0.1657, 0.1661, 0.5722], ["Si", 0.3327, 0.5006, 0.5723], ["Si", 0.4991, 0.8321, 0.5728], ["Si", 0.4995, 0.3328, 0.572], ["Si", 0.6665, 0.6661, 0.572], ["Si", 0.8334, 0.9999, 0.5718], ["Si", 0.6648, 0.166, 0.5726], ["Si", 0.8332, 0.4995, 0.5723], ["Si", 0.9999, 0.8329, 0.5722], ["Si", 0.9994, 0.3335, 0.5715], ["C", 0.1667, 0.5, 0.5576], ["C", 0.3333, 0.8333, 0.5576], ["C", 0.1667, 1.0, 0.5576], ["C", 0.3333, 0.3333, 0.5576], ["C", 0.5, 0.6667, 0.5576], ["C", 0.5, 0.1667, 0.5576], ["C", 0.6667, 0.5, 0.5576], ["C", 0.8333, 0.8333, 0.5576], ["C", 0.6667, 1.0, 0.5576], ["C", 0.8333, 0.3333, 0.5576], ["C", 0.0, 0.6667, 0.5576], ["C", 0.0, 0.1667, 0.5576], ["Si", 0.1667, 0.5, 0.5141], ["Si", 0.3333, 0.8333, 0.5141], ["Si", 0.1667, 1.0, 0.5141], ["Si", 0.3333, 0.3333, 0.5141], ["Si", 0.5, 0.6667, 0.5141], ["Si", 0.5, 0.1667, 0.5141], ["Si", 0.6667, 0.5, 0.5141], ["Si", 0.8333, 0.8333, 0.5141], ["Si", 0.6667, 1.0, 0.5141], ["Si", 0.8333, 0.3333, 0.5141], ["Si", 0.0, 0.6667, 0.5141], ["Si", 0.0, 0.1667, 0.5141], ["C", 0.1667, 0.6667, 0.4996], ["C", 0.3333, 0.0, 0.4996], ["C", 0.1667, 0.1667, 0.4996], ["C", 0.3333, 0.5, 0.4996], ["C", 0.5, 0.8333, 0.4996], ["C", 0.5, 0.3333, 0.4996], ["C", 0.6667, 0.6667, 0.4996], ["C", 0.8333, 0.0, 0.4996], ["C", 0.6667, 0.1667, 0.4996], ["C", 0.8333, 0.5, 0.4996], ["C", 0.0, 0.8333, 0.4996], ["C", 0.0, 0.3333, 0.4996], ["Si", 0.1667, 0.6667, 0.4562], ["Si", 0.3333, 0.0, 0.4562], ["Si", 0.1667, 0.1667, 0.4562], ["Si", 0.3333, 0.5, 0.4562], ["Si", 0.5, 0.8333, 0.4562], ["Si", 0.5, 0.3333, 0.4562], ["Si", 0.6667, 0.6667, 0.4562], ["Si", 0.8333, 0.0, 0.4562], ["Si", 0.6667, 0.1667, 0.4562], ["Si", 0.8333, 0.5, 0.4562], ["Si", 0.0, 0.8333, 0.4562], ["Si", 0.0, 0.3333, 0.4562], ["C", 1.0, 0.5, 0.4419], ["C", 0.1667, 0.8333, 0.4419], ["C", 0.0, 0.0, 0.4419], ["C", 0.1667, 0.3333, 0.4419], ["C", 0.3333, 0.6667, 0.4419], ["C", 0.3333, 0.1667, 0.4419], ["C", 0.5, 0.5, 0.4419], ["C", 0.6667, 0.8333, 0.4419], ["C", 0.5, 1.0, 0.4419], ["C", 0.6667, 0.3333, 0.4419], ["C", 0.8333, 0.6667, 0.4419], ["C", 0.8333, 0.1667, 0.4419], ["Si", 1.0, 0.5, 0.3984], ["Si", 0.1667, 0.8333, 0.3984], ["Si", 0.0, 0.0, 0.3984], ["Si", 0.1667, 0.3333, 0.3984], ["Si", 0.3333, 0.6667, 0.3984], ["Si", 0.3333, 0.1667, 0.3984], ["Si", 0.5, 0.5, 0.3984], ["Si", 0.6667, 0.8333, 0.3984], ["Si", 0.5, 1.0, 0.3984], ["Si", 0.6667, 0.3333, 0.3984], ["Si", 0.8333, 0.6667, 0.3984], ["Si", 0.8333, 0.1667, 0.3984], ["C", 0.1667, 0.6667, 0.3839], ["C", 0.3333, 0.0, 0.3839], ["C", 0.1667, 0.1667, 0.3839], ["C", 0.3333, 0.5, 0.3839], ["C", 0.5, 0.8333, 0.3839], ["C", 0.5, 0.3333, 0.3839], ["C", 0.6667, 0.6667, 0.3839], ["C", 0.8333, 0.0, 0.3839], ["C", 0.6667, 0.1667, 0.3839], ["C", 0.8333, 0.5, 0.3839], ["C", 0.0, 0.8333, 0.3839], ["C", 0.0, 0.3333, 0.3839], ["H", 0.1667, 0.6667, 0.3593], ["H", 0.3333, 0.0, 0.3593], ["H", 0.1667, 0.1667, 0.3593], ["H", 0.3333, 0.5, 0.3593], ["H", 0.5, 0.8333, 0.3593], ["H", 0.5, 0.3333, 0.3593], ["H", 0.6667, 0.6667, 0.3593], ["H", 0.8333, 0.0, 0.3593], ["H", 0.6667, 0.1667, 0.3593], ["H", 0.8333, 0.5, 0.3593], ["H", 0.0, 0.8333, 0.3593], ["H", 0.0, 0.3333, 0.3593], ["Si", 0.0056, 0.5033, 0.0003], ["Si", 0.1675, 0.8361, 0.0013], ["Si", 0.0005, 1.0, 0.9997], ["Si", 0.1702, 0.3332, 0.9998], ["Si", 0.3394, 0.6702, 0.9991], ["Si", 0.336, 0.1699, 0.999], ["Si", 0.5026, 0.5003, 0.0004], ["Si", 0.6698, 0.8392, 0.9985], ["Si", 0.5023, 0.001, 0.9994], ["Si", 0.668, 0.3352, 0.0018], ["Si", 0.8365, 0.6708, 0.0004], ["Si", 0.8358, 0.1722, 0.999], ["C", 0.171, 0.669, 0.0142], ["C", 0.3364, 0.0031, 0.0136], ["C", 0.168, 0.1668, 0.0139], ["C", 0.3353, 0.5008, 0.0137], ["C", 0.5032, 0.8361, 0.0142], ["C", 0.5017, 0.3344, 0.0152], ["C", 0.6686, 0.6705, 0.0136], ["C", 0.8357, 0.0049, 0.0134], ["C", 0.6687, 0.1683, 0.0142], ["C", 0.8374, 0.5026, 0.0142], ["C", 0.0008, 0.8356, 0.0153], ["C", 0.0038, 0.3357, 0.0136], ["Si", 0.1675, 0.6668, 0.0577], ["Si", 0.3341, 0.0008, 0.0574], ["Si", 0.1668, 0.1665, 0.0575], ["Si", 0.3335, 0.5, 0.0575], ["Si", 0.5006, 0.8337, 0.0575], ["Si", 0.4998, 0.3331, 0.0581], ["Si", 0.6668, 0.6676, 0.0574], ["Si", 0.8334, 0.0009, 0.0573], ["Si", 0.6668, 0.1663, 0.0578], ["Si", 0.8343, 0.5007, 0.0579], ["Si", 0.9997, 0.8337, 0.0581], ["Si", 0.0006, 0.3334, 0.0576], ["C", 0.1667, 0.5, 0.0722], ["C", 0.3333, 0.8333, 0.0722], ["C", 0.1667, 1.0, 0.0722], ["C", 0.3333, 0.3333, 0.0722], ["C", 0.5, 0.6667, 0.0722], ["C", 0.5, 0.1667, 0.0722], ["C", 0.6667, 0.5, 0.0722], ["C", 0.8333, 0.8333, 0.0722], ["C", 0.6667, 1.0, 0.0722], ["C", 0.8333, 0.3333, 0.0722], ["C", 0.0, 0.6667, 0.0722], ["C", 0.0, 0.1667, 0.0722], ["Si", 0.1667, 0.5, 0.1157], ["Si", 0.3333, 0.8333, 0.1157], ["Si", 0.1667, 1.0, 0.1157], ["Si", 0.3333, 0.3333, 0.1157], ["Si", 0.5, 0.6667, 0.1157], ["Si", 0.5, 0.1667, 0.1157], ["Si", 0.6667, 0.5, 0.1157], ["Si", 0.8333, 0.8333, 0.1157], ["Si", 0.6667, 1.0, 0.1157], ["Si", 0.8333, 0.3333, 0.1157], ["Si", 0.0, 0.6667, 0.1157], ["Si", 0.0, 0.1667, 0.1157], ["C", 0.1667, 0.6667, 0.1302], ["C", 0.3333, 0.0, 0.1302], ["C", 0.1667, 0.1667, 0.1302], ["C", 0.3333, 0.5, 0.1302], ["C", 0.5, 0.8333, 0.1302], ["C", 0.5, 0.3333, 0.1302], ["C", 0.6667, 0.6667, 0.1302], ["C", 0.8333, 0.0, 0.1302], ["C", 0.6667, 0.1667, 0.1302], ["C", 0.8333, 0.5, 0.1302], ["C", 0.0, 0.8333, 0.1302], ["C", 0.0, 0.3333, 0.1302], ["Si", 0.1667, 0.6667, 0.1736], ["Si", 0.3333, 0.0, 0.1736], ["Si", 0.1667, 0.1667, 0.1736], ["Si", 0.3333, 0.5, 0.1736], ["Si", 0.5, 0.8333, 0.1736], ["Si", 0.5, 0.3333, 0.1736], ["Si", 0.6667, 0.6667, 0.1736], ["Si", 0.8333, 0.0, 0.1736], ["Si", 0.6667, 0.1667, 0.1736], ["Si", 0.8333, 0.5, 0.1736], ["Si", 0.0, 0.8333, 0.1736], ["Si", 0.0, 0.3333, 0.1736], ["C", 1.0, 0.5, 0.188], ["C", 0.1667, 0.8333, 0.188], ["C", 0.0, 0.0, 0.188], ["C", 0.1667, 0.3333, 0.188], ["C", 0.3333, 0.6667, 0.188], ["C", 0.3333, 0.1667, 0.188], ["C", 0.5, 0.5, 0.188], ["C", 0.6667, 0.8333, 0.188], ["C", 0.5, 1.0, 0.188], ["C", 0.6667, 0.3333, 0.188], ["C", 0.8333, 0.6667, 0.188], ["C", 0.8333, 0.1667, 0.188], ["Si", 1.0, 0.5, 0.2315], ["Si", 0.1667, 0.8333, 0.2315], ["Si", 0.0, 0.0, 0.2315], ["Si", 0.1667, 0.3333, 0.2315], ["Si", 0.3333, 0.6667, 0.2315], ["Si", 0.3333, 0.1667, 0.2315], ["Si", 0.5, 0.5, 0.2315], ["Si", 0.6667, 0.8333, 0.2315], ["Si", 0.5, 1.0, 0.2315], ["Si", 0.6667, 0.3333, 0.2315], ["Si", 0.8333, 0.6667, 0.2315], ["Si", 0.8333, 0.1667, 0.2315], ["C", 0.1667, 0.6667, 0.246], ["C", 0.3333, 0.0, 0.246], ["C", 0.1667, 0.1667, 0.246], ["C", 0.3333, 0.5, 0.246], ["C", 0.5, 0.8333, 0.246], ["C", 0.5, 0.3333, 0.246], ["C", 0.6667, 0.6667, 0.246], ["C", 0.8333, 0.0, 0.246], ["C", 0.6667, 0.1667, 0.246], ["C", 0.8333, 0.5, 0.246], ["C", 0.0, 0.8333, 0.246], ["C", 0.0, 0.3333, 0.246], ["H", 0.1667, 0.6667, 0.2706], ["H", 0.3333, 0.0, 0.2706], ["H", 0.1667, 0.1667, 0.2706], ["H", 0.3333, 0.5, 0.2706], ["H", 0.5, 0.8333, 0.2706], ["H", 0.5, 0.3333, 0.2706], ["H", 0.6667, 0.6667, 0.2706], ["H", 0.8333, 0.0, 0.2706], ["H", 0.6667, 0.1667, 0.2706], ["H", 0.8333, 0.5, 0.2706], ["H", 0.0, 0.8333, 0.2706], ["H", 0.0, 0.3333, 0.2706], ["O", 0.0202, 0.4563, 0.7248], ["Zr", 0.8392, 0.4436, 0.8766], ["O", 0.8302, 0.1663, 0.6658], ["Zr", 0.3151, 0.3556, 0.7622], ["O", 0.6407, 0.2425, 0.7699], ["Al", 0.32, 0.8447, 0.6924], ["O", 0.3295, 0.1285, 0.8338], ["O", 0.1496, 0.3377, 0.6663], ["O", 0.6686, 0.3376, 0.9636], ["O", 0.3853, 0.8143, 0.8327], ["O", 0.4909, 0.9704, 0.6704], ["O", 0.3426, 0.9759, 0.79], ["Zr", 0.9576, 0.0678, 0.8117], ["O", 0.5947, 0.998, 0.9053], ["O", 0.3246, 0.1662, 0.6669], ["O", 0.5526, 0.7115, 0.8295], ["Zr", 0.3229, 0.3077, 0.9281], ["Zr", 0.229, 0.2348, 0.6964], ["O", 0.8105, 0.0004, 0.8522], ["O", 0.1043, 0.8996, 0.768], ["O", 0.3549, 0.677, 0.9618], ["O", 0.259, 0.9071, 0.8628], ["O", 0.9917, 0.9897, 0.9623], ["O", 0.2317, 0.5332, 0.8424], ["O", 0.0169, 0.8885, 0.8912], ["O", 0.1221, 0.1194, 0.7314], ["O", 0.6597, 0.3706, 0.8379], ["O", 0.2689, 0.1637, 0.8961], ["Al", 0.2267, 0.3799, 0.86], ["O", 0.8478, 0.2674, 0.9017], ["O", 0.4881, 0.4897, 0.6667], ["O", 0.3702, 0.9648, 0.7294], ["O", 0.2114, 0.6823, 0.7764], ["O", 0.7944, 0.1073, 0.8002], ["Al", 0.8378, 0.8239, 0.6897], ["O", 0.8325, 0.6658, 0.6679], ["O", 0.6553, 0.3308, 0.9058], ["O", 0.5062, 0.4883, 0.9628], ["Zr", 0.6014, 0.458, 0.6993], ["O", 0.7632, 0.6672, 0.8569], ["Al", 0.2246, 0.8386, 0.7565], ["Zr", 0.6617, 0.1689, 0.9313], ["O", 0.6921, 0.8395, 0.6671], ["O", 0.1947, 0.4356, 0.7827], ["O", 0.4229, 0.6918, 0.8881], ["O", 0.0152, 0.5065, 0.6678], ["Zr", 0.357, 0.6393, 0.803], ["O", 0.5481, 0.8708, 0.7834], ["Zr", 0.2337, 0.6988, 0.8706], ["Zr", 0.6459, 0.7771, 0.7507], ["Zr", 0.5702, 0.6252, 0.8715], ["O", 0.5161, 0.0049, 0.9615], ["O", 0.5739, 0.0883, 0.8313], ["Zr", 0.5423, 0.0316, 0.7565], ["O", 0.2445, 0.4192, 0.7188], ["O", 0.8635, 0.5974, 0.9098], ["O", 0.2001, 0.3779, 0.9013], ["Al", 0.3832, 0.9842, 0.8316], ["O", 0.7276, 0.1617, 0.7274], ["O", 0.8394, 0.1963, 0.9606], ["O", 0.0542, 0.9385, 0.8323], ["O", 0.0176, 0.5053, 0.9613], ["Al", 0.9496, 0.7721, 0.8571], ["O", 0.0695, 0.217, 0.8491], ["O", 0.8823, 0.3104, 0.8478], ["O", 0.2606, 0.7772, 0.9137], ["O", 0.5093, 0.4667, 0.9062], ["Zr", 0.6233, 0.928, 0.8282], ["O", 0.9872, 0.9842, 0.668], ["Al", 0.1562, 0.4803, 0.6923], ["O", 0.3051, 0.6598, 0.6718], ["O", 0.6696, 0.6637, 0.7166], ["Al", 0.9884, 0.942, 0.7443], ["Al", 0.4714, 0.3201, 0.8294], ["O", 0.4452, 0.3419, 0.7909], ["Zr", 0.6744, 0.4986, 0.9352], ["O", 0.8372, 0.6672, 0.9625], ["Al", 0.8051, 0.3426, 0.7427], ["Zr", 0.0636, 0.6843, 0.9324], ["Zr", 0.0318, 0.3489, 0.9296], ["Al", 0.1891, 0.0249, 0.8696], ["O", 0.9113, 0.4111, 0.778], ["O", 0.0568, 0.5193, 0.9011], ["O", 0.6548, 0.3479, 0.6681], ["Zr", 0.8809, 0.9193, 0.9237], ["O", 0.6793, 0.7695, 0.9079], ["O", 0.1762, 0.7283, 0.7203], ["O", 0.0091, 0.6435, 0.8557], ["O", 0.1702, 0.3291, 0.9612], ["O", 0.4047, 0.4179, 0.8502], ["O", 0.8266, 0.9446, 0.7193], ["Al", 0.0912, 0.4991, 0.7637], ["Zr", 0.4973, 0.8072, 0.9284], ["O", 0.468, 0.5947, 0.7686], ["O", 0.3394, 0.1857, 0.9617], ["Zr", 0.9776, 0.6328, 0.7011], ["O", 0.1495, 0.157, 0.7903], ["O", 0.1723, 0.8261, 0.6681], ["Zr", 0.7536, 0.2803, 0.811], ["O", 0.5519, 0.8721, 0.7262], ["O", 0.9499, 0.1155, 0.9083], ["O", 0.7882, 0.4788, 0.7228], ["O", 0.4229, 0.324, 0.7234], ["Al", 0.9061, 0.1735, 0.8719], ["O", 0.1527, 0.8291, 0.9644], ["Zr", 0.7063, 0.0147, 0.6949], ["O", 0.8527, 0.9026, 0.776], ["O", 0.9581, 0.8023, 0.7169], ["O", 0.6747, 0.8532, 0.9607], ["Al", 0.201, 0.0252, 0.7992]]}, "definitions": "The barrier for holes is the channel's valence edge less the insulator's, and that for electrons is the insulator's conduction edge less the channel's. By our own rule, the glass's valence edge passes over one filled level for every 20 anions, which in oxides usually puts it 0.2 to 0.7 eV under the highest, and with nitrogen can put it further. Its conduction edge passes over up to as many empty levels that are spread over fewer than ten atoms.", "run_times": ["r²SCAN and HSE06 on the channel's crystal (8 atoms): 8 s on 16 vCPUs (Intel Xeon).", "melt, quench and vibrations of the glass with PET-MAD, 6 runs (112 atoms): 2,454 to 3,212 s each on 4 vCPUs (AMD EPYC).", "r²SCAN relaxation of the glass in the DFT code, 6 runs (112 atoms): 98 to 473 s each on 16 vCPUs (AMD EPYC, Intel Xeon).", "levels of the glass in the DFT code, once with HSE06 and twice with dielectric-dependent PBE0, 6 runs (112 atoms): 279 to 484 s each on 16 vCPUs (AMD EPYC, Intel Xeon).", "melt and quench of the insulator on the channel with PET-MAD, 10 runs (278 atoms): 1,175 to 3,281 s each on 16 vCPUs (AMD EPYC, Intel Xeon).", "r²SCAN relaxation of the stack in the DFT code, 10 runs (374 atoms): 157 to 358 s each on 16 vCPUs (AMD EPYC, Intel Xeon)."]}